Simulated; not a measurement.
{"formula": "Nb2RhPt", "space_group": "I4/mmm", "property": "surface energy and work function", "of": {"face": "(0 0 1)", "terminations": ["RhPt, with 2 Nb at 2.00 Å beneath it as cut", "2 Nb, with RhPt at 2.00 Å beneath it as cut"]}, "method": {"name": "r²SCAN on a slab", "program": "dft", "known_error": "In our r²SCAN tests, work functions were 0.2 eV too low on average and up to 0.7 (37 faces of 16 crystals), and five elements' mean surface energies within 21% of measurement; compounds' are untested."}, "notes": ["The surface stress is rough: in our test on one face of a metal, it went from 0.8 to 1.9 N/m with the mesh and the thickness.", "The cut breaks 25.2 Nb–Pt (2.82 Å) and 25.2 Nb–Rh (2.82 Å) bonds per nm², for the two new faces together.", "The slab's two sides differ, so its energy and stress are their means, and any pair of numbers is in the order of the terminations.", "The slab is bare and stoichiometric. A learned potential (PET-OMat) chose its cut and starting positions, from which r²SCAN relaxed it, with its middle held. A reconstruction may have been missed, and no other thickness was tried.", "The values leave out spin–orbit coupling."], "structure": {"cell": {"a": 3.987, "c": 7.99}, "sites": [["Nb", "4d", 0, 0.5, 0.25], ["Rh", "2a", 0, 0, 0], ["Pt", "2b", 0, 0, 0.5]], "relaxed_in": "r²SCAN", "starting_structure": "a calculated one from the Alexandria database", "slab": {"atoms": 16, "thickness_A": 16.0, "surface_cell": {"a": 3.99, "b": 3.99, "gamma": 90.0}}}, "values": {"mean_surface_energy_J_per_m2": 2.76, "work_function_eV": [4.46, 4.75], "mean_tensile_surface_stress_averaged_over_directions_N_per_m": 2.4, "outer_atoms_move_out_from_slab_middle_A": [{"Rh": -0.17, "Pt": -0.13}, {"Nb": -0.04}]}, "ground_state": {"method": "r²SCAN", "program": "dft", "energy_above_hull_meV_per_atom": 0, "magnetic_order": "none"}, "notes_on_the_results": {"notes": ["Another cut of this face gives 2.64 J/m²."]}, "run_times": {"this_property": ["The learned potential PET-OMat, first guess at the structure, which DFT may not use (4 atoms): 12 s on 4 vCPUs (Intel Xeon).", "The learned potential PET-OMat, screening and relaxations of candidate slabs, 3 runs (at most 112 atoms): from 27 s (1 face) to 85 s (13 faces) on 16 vCPUs (Intel Xeon), summing to 2.4 min.", "r²SCAN relaxation in a fixed cell, 5 runs (cell with vacuum): from 13 s (16 atoms, 100 k-points, 4 steps) to 58 s (32 atoms, 40 k-points, 5 steps) on 16 vCPUs (AMD EPYC), summing to 2.6 min.", "r²SCAN single point, 6 runs: from 17 s (8 atoms, 1,700 k-points) to 54 s (32 atoms, 96 k-points, cell with vacuum) on 16 vCPUs, summing to 3.5 min.", "r²SCAN single point, 4 runs: from 41 s (4 atoms, 3,724 k-points) to 2.5 min (4 atoms, 3,480 k-points) on 4 vCPUs (Intel Xeon), summing to 5.8 min.", "Together these used 2.7 vCPU-hours.", "These runs were for 5 cuts of its faces together."]}}